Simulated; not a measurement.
{"formula": "Mg3Ag4Al", "space_group": "I4/mmm", "property": "orbital make-up of the electronic states", "method": {"name": "r²SCAN, with Löwdin's projections of the states", "program": "our DFT code", "known_error": "In our tests on 61 crystals, our DFT code and VASP agreed within 0.05 eV on a centre and 1 point on a share nine times in ten, but another choice of orbitals often changes a share by 10 to 60% of itself, and typically moves a centre by 0.1 eV, or by 0.3 for an early metal's d and 0.7 for a metal's p."}, "notes": ["Our DFT code projects the states on free atoms' orbitals, made orthogonal by Löwdin's method, and our own script averages over energy, so counts and shares are approximate.", "A shell's centre is the mean energy of the middle 80% of its filled states, over all its element's atoms, and its marks are the means around their 10% and 90% points. Its count includes its share of the bonds, so a formally empty shell has one too.", "Energies are from the Fermi level, and states are counted down to −12 eV, or −17 for Al 3p. A shell may have gaps between its marks, so its centre is a mean and needn't be a level. Weight in a distant band can pull a mark far out, and the centre too.", "Densities of states are of both spins, and are converged to about 5%, except beside narrow peaks and in dips. Those at the Fermi level are averaged over about 0.1 eV, so beside a steep edge they take in its tail."], "caution": "Some of these results are doubtful; see the notes after them.", "values": {"filled_shells": {"Ag 4d": {"electrons_per_atom": 9.8, "centre_eV": -5.62, "lower_mark_eV": -6.4, "upper_mark_eV": -4.8}, "Al 3p": {"electrons_per_atom": 3.2, "centre_eV": -3.21, "lower_mark_eV": -6.6, "upper_mark_eV": -0.6}}, "states_at_the_fermi_level_per_eV_per_atom": 0.21, "mean_states_per_eV_per_atom_in_ranges_from_the_fermi_level": {"−1.5 to 0 eV": 0.28, "−0.3 to 0 eV": 0.23, "0 to 0.3 eV": 0.22, "0 to 1.5 eV": 0.22}, "shares_at_the_fermi_level_percent": {"Al 3p": 22, "Ag 4d": 6, "the rest": 72}, "states_at_the_fermi_level_per_eV_per_atom_of_its_element": {"Ag 4d": 0.027, "Al 3p": 0.37}}, "structure": {"cell": {"a": 4.607, "c": 13.127}, "sites": [["Mg", "2a", 0, 0, 0], ["Mg", "4e", 0, 0, 0.2528], ["Ag", "8g", 0, 0.5, 0.12], ["Al", "2b", 0, 0, 0.5]], "relaxed_in": "r²SCAN", "starting_structure": "a calculated one from the Alexandria database"}, "ground_state": {"method": "r²SCAN", "program": "our DFT code", "energy_above_hull_meV_per_atom": 0, "magnetic_order": "none"}, "notes_on_the_results": {"notes": ["Within 1.5 eV of the Fermi level the density of states, per eV and atom and averaged over about 0.1 eV, is highest (0.32) at the lower end of that range. Within 1.5 eV of the Fermi level it is lowest (0.20) at +0.90 eV.", "The rest of the states lies in shells that aren't named, such as most elements' outer s, or in no orbital, as between the atoms. At the Fermi level it is so large that the named shells are a poor description. Most metals' empty p shells aren't projected on, so their neighbours' counts and shares take in part of that weight."]}, "run_times": {"this_property": ["Our DFT code, r²SCAN single point with density of states (8 atoms, 8×8×8 k-mesh, 15×15×15 k-mesh for the density of states): 13 s on 16 vCPUs (AMD EPYC)."]}}